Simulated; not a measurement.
{"formula": "BiIn2Se4", "space_group": "Imma", "property": "band gap", "method": {"name": "HSE06, without phonons or spin–orbit coupling, but for the values that name the coupling", "program": "dft", "known_error": "In our tests HSE06 closed several narrow gaps, of up to 0.3 eV, and an optical one of 0.75 eV. A zero can also be false where the real crystal has a lower symmetry."}, "notes": ["The calculation keeps the crystal's symmetry, so it could miss a gap that needs orbitals or charges to order, or atoms to pair."], "caution": "The crystal's structure or ground state is in some doubt; see the notes after the results.", "values": {"band_gap_eV": 0.0, "band_gap_with_spin_orbit_eV": 0.0}, "structure": {"cell": {"a": 8.259, "b": 8.392, "c": 11.779}, "sites": [["Bi", "4a", 0, 0, 0], ["In", "4c", 0.25, 0.25, 0.25], ["In", "4e", 0, 0.25, 0.6334], ["Se", "8h", 0, 0.0226, 0.2491], ["Se", "8i", 0.2488, 0.25, 0.0105]], "relaxed_in": "r²SCAN+rVV10", "starting_structure": "a calculated one from the Alexandria database"}, "ground_state": {"method": "r²SCAN+rVV10", "program": "dft", "energy_above_hull_meV_per_atom": 87, "band_gap_eV": 0.0, "band_gap_with_spin_orbit_eV": 0.0, "magnetic_order": "none"}, "notes_on_the_results": {"notes": ["When HSE06 is made self-consistent with spin–orbit coupling, there is still no gap.", "The remaining notes are on the crystal's structure and ground state.", "The crystal lies 87 meV per atom above another structure of this formula, one built by analogy with a form of BiGa₂Se₄, in space group P4/nnc."]}, "run_times": {"this_property": ["HSE06 single point with band energies (14 atoms, 48 k-points, bands at 5 k-points): 4.1 min on 16 vCPUs (AMD EPYC).", "r²SCAN+SOC single point with band energies (14 atoms, 4×4×4 k-mesh, with a search for the band edges over many further k-points): 23 s on 16 vCPUs (AMD EPYC).", "HSE06+SOC single point with band energies (14 atoms, 48 k-points, bands at 2 k-points): 42 min on 16 vCPUs (AMD EPYC).", "r²SCAN single point (14 atoms, 3×3×3 k-mesh): 13 s on 4 vCPUs (AMD EPYC).", "r²SCAN single point (14 atoms, 6×6×6 k-mesh): 13 s on 16 vCPUs (AMD EPYC).", "r²SCAN single point with band energies (14 atoms, 5×5×5 k-mesh, bands at 95 k-points): 20 s on 16 vCPUs (AMD EPYC).", "Together these used 13 vCPU-hours."]}}